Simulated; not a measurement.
{"formula": "Ce4US10", "space_group": "I4/m", "property": "a calculation that gave no result", "of": {"calculation": "a fit to the energies of spin orders", "settings": {"transition": "Curie"}}, "method": {"name": "a fit to the energies of spin orders, for the crystal as relaxed in r²SCAN", "program": "The DFT code for the ground state"}, "notes": ["The remaining notes are on the crystal's structure and ground state.", "r²SCAN leaves the 4f electron of trivalent Ce at the Fermi level, which can make an insulator a metal. A partly filled 4f shell has several states in r²SCAN, and a calculation can end in one that is up to 0.1 eV per atom above the lowest.", "A partly filled 5f shell has several states in r²SCAN, and a calculation can end in one that is up to 0.1 eV per atom above the lowest, with another gap and another ranking of the magnetic orders.", "The ground state's moments on uranium are the spins alone, without the orbital moments that spin–orbit coupling brings. The real moments on uranium, and their order, may be quite different, or they may vanish.", "r²SCAN puts the filled 5f levels of uranium too high and the empty ones too low, so the real gap may be much wider than r²SCAN's.", "r²SCAN can choose the wrong magnetic order, or give one to a crystal that really has none."], "caution": "Some of these results are doubtful; see the notes after them.", "structure": {"cell": {"a": 10.352, "c": 6.548}, "sites": [["Ce", "8h", 0.2002, 0.4002, 0], ["U", "2a", 0, 0, 0], ["S", "4d", 0, 0.5, 0.25], ["S", "16i", 0.0995, 0.198, 0.2478]], "relaxed_in": "r²SCAN", "starting_structure": "a calculated one from the Alexandria database"}, "ground_state": {"method": "r²SCAN", "program": "dft", "energy_above_hull_meV_per_atom": 39, "magnetic_order": "ferromagnetic", "kind_of_order_is_decided_in_this_method": false}, "notes_on_the_results": {"notes": ["Those differ slightly, which adds to the error of any difference between the runs, and can by itself fail a check.", "The script that sets up and analyses its runs stopped with an error, which tells nothing about the crystal or the program.", "The remaining notes are on the crystal's structure and ground state.", "Its Ce comes out tetravalent, with no moment, which is doubtful in a compound without N, O, F or Cl: in our tests Ce was trivalent in all 30 such compounds that had a gap and a measured structure, though most of their formulas ask for that. So the real crystal, if it exists, may have moments on Ce, and then a narrower gap or none, whatever the method's usual error."]}, "run_times": {"this_calculation": ["r²SCAN single point, 4 runs (30 atoms, spin-polarised): from 15 s (24 k-points) to 3.3 min (36 k-points) on 16 vCPUs, summing to 8.7 min.", "r²SCAN single point, 2 runs (30 atoms, 24 k-points, spin-polarised): 25 to 37 s each on 16 vCPUs (AMD EPYC).", "UppASD, classical Heisenberg Monte Carlo temperature scan with the model's ground state, unfinished (2 spins and 8 couplings per cell, supercells of some thousands of spins): 37 s on 16 vCPUs (AMD EPYC).", "Together these used 2.8 vCPU-hours."]}}